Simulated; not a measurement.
{"formula": "CdSiP2", "space_group": "I-42d", "property": "the elastic constants, and the bulk, shear and Young's moduli, in HSE06", "method": {"name": "small strains in HSE06, starting from the crystal as relaxed in HSE06", "program": "dft", "run_in": "HSE06", "as_run": ["The DFT code strained the relaxed crystal in HSE06. Its stresses are corrected for a coarse k-mesh by runs of r²SCAN."], "in_general": "The crystal is relaxed in HSE06, with D3 dispersion if its ground state is in HSE06+D3 or has layers, chains or molecules, and strained slightly along each independent direction, in its magnetic order. Each cell's atoms are relaxed on a coarse k-mesh, and r²SCAN's change of stress on a fine one corrects for that, except in magnetic, correlated or nearly gapless insulators. The moduli are Hill's means at 0 K. The DFT code relaxes the crystal and each strained cell's atoms, and gives the stresses. Our own scripts combine them and fit the constants."}, "notes": ["The DFT code strained the relaxed crystal in HSE06. Its stresses are corrected for a coarse k-mesh by runs of r²SCAN."], "structure": {"cell": {"a": 5.693, "c": 10.49}, "sites": [["Cd", "4a", 0, 0, 0], ["Si", "4b", 0, 0, 0.5], ["P", "8d", 0.2966, 0.25, 0.125]], "relaxed_in": "HSE06", "starting_structure": "a calculated one from the Open Quantum Materials Database"}, "values": {"bulk_modulus_in_HSE06_in_GPa": 83, "shear_modulus_in_HSE06_in_GPa": 43, "Young's_modulus_in_HSE06_in_GPa": 111}, "notes_on_the_results": {"notes": ["Elastic constants in GPa (atoms relaxed under strains of about 1%, x along a and y in the plane of a and b): C₁₁ = 129, C₁₂ = 58.8, C₁₃ = 66.3, C₃₃ = 111, C₄₄ = 58.2, C₆₆ = 55.0.", "A polycrystal, by Hill's mean: bulk modulus 83.4 GPa, shear modulus 43.4 GPa, Young's modulus 111 GPa, Poisson's ratio 0.28.", "Held at the hybrid's lattice and not its own, and with its atoms relaxed, r²SCAN gives a bulk modulus of 83.0 GPa and a shear modulus of 42.6 GPa."]}, "run_times": {"this_calculation": ["r²SCAN relaxation in a fixed cell for the elastic constants, 3 runs (8 atoms, 5×5×5 k-mesh): from 29 s to 46 s (both of those: 5 steps) on 4 vCPUs, summing to 1.8 min.", "r²SCAN relaxation in a fixed cell for the elastic constants, 2 runs (8 atoms, 5×5×5 k-mesh): 28 s (6 steps) and 30 s (5 steps) on 16 vCPUs.", "HSE06 relaxation in a fixed cell for the elastic constants, 4 runs (8 atoms, 32 k-points): from 37 s to 2.2 min (both of those: 2 steps) on 16 vCPUs, summing to 4.9 min.", "r²SCAN single point for the elastic constants, 8 runs (8 atoms): from 6 s (32 k-points) to 12 s (5×5×5 k-mesh) on 4 vCPUs (Intel Xeon), summing to 67 s.", "Together these used 1.8 vCPU-hours."]}}